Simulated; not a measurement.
{"material": "amorphous Al₀.₈Dy₀.₂O₁.₅ on GaN", "family": "amorphous insulators on GaN and silicon carbide", "design": {"channel": "GaN", "host": "Al", "guest": "Dy", "share": 0.2, "nitrogen": 0}, "what": "one periodic stack of amorphous Al₀.₈Dy₀.₂O₁.₅ and GaN(0001), with two interfaces", "formula": "Al40Dy10Ga120H18N120O84", "method": "Quenched from the melt with the learned potential PET-MAD, and partly relaxed in r²SCAN (our DFT code) with the channel's inner planes held. The barriers use this stack's line-up, HSE06 edges for the channel, and dielectric-dependent PBE0 edges for the vibrating glass. The channel is two mirrored halves, whose backs are capped with hydrogen and face each other across a gap.", "check_against_measurements": {"summary": "Barriers for holes were compared with 18 photoemission values from three groups, mostly of simple oxides on GaN. A change of insulator within one group's values was 0.63 eV off, against 1.03 eV for predicting no change, but among the metal oxides alone it was hardly better than predicting no change. Barriers for electrons failed the same check (1.6 eV off, no better than no change), and oxynitrides, the interface's own dipole and the other properties are unchecked.", "properties": {"barrier for holes": {"bar": "missed, with an error in a change of 0.63 eV, where 0.5 was allowed and predicting no change gives 1.03", "least_change_taken_as_resolved": "0.65 eV"}}, "failed": {"barrier for electrons": "an error in a change of 1.63 eV, against a bar of 0.50 and 1.60 for predicting no change"}}, "known_limit": "Against 12 measured cases on GaN and SiC, ten of this method's conduction edges were within about 0.8 eV, as often high as low. MgO's was about 3 eV too low, and that of an oxide of Al and Ti 1.5 eV too high. So a change in the barrier for electrons between insulators was no better than predicting none. Where our DFT code holds a lanthanide's 4f shell in the core, it uses pslibrary's PAW files with an added f projector. That projector was set by agreement with VASP, so a repeat in VASP isn't wholly independent.", "caveats": ["The learned potential treated Dy as Y. DFT has Dy with its 4f shell in the core, so the edges leave out any 4f levels.", "By our own rule, a cell is partly crystallised if its cations' strongest Bragg peak is over half a perfect crystal's. Glassy ones have 0.15 to 0.4 of it, and some lie between.", "The hybrid's gaps of these glasses can miss those of real films by about 2 eV either way. Silica's is 9.9 eV against a measured 8.9 (Afanas'ev and Stesmans, 2000), and MgO's barriers on GaN are 2.3 eV for holes and 0.1 for electrons, against a measured 1.2 and 2.8 (Supardan and colleagues, 2019)."], "against_photoemission": "This very pair wasn't compared. In the check's Al₂O₃ on GaN, the insulator's conduction edge over the channel's valence edge is 0.13 eV above the median of 3 series of measurements (whose values span 0.8 eV), and the barrier for holes is within 0.1 eV of the median of 2 series of measurements (whose values span 0.8 eV). This design may miss by another amount.", "quench_ps": 13.8, "partly_crystallised": false, "strongest_bragg_peak_of_the_cations": 0.172, "barriers_ev": {"electrons": 2.263, "holes": 1.408}, "r2scan_gap_at_one_k_point_ev": 2.14, "largest_force_left_ev_angstrom": 0.137, "structure_from_learned_potential": {"lattice_angstrom": [[9.567, 5.524, 0.0], [-9.567, 5.524, 0.0], [0.0, 0.0, 45.502]], "sites_fractional": [["Ga", 0.0024, 0.4976, 0.6167], ["Ga", 0.1726, 0.8363, 0.6091], ["Ga", 0.0075, 0.0076, 0.6155], ["Ga", 0.1742, 0.3381, 0.6159], ["Ga", 0.3396, 0.6691, 0.6158], ["Ga", 0.3352, 0.1699, 0.6128], ["Ga", 0.5081, 0.5024, 0.6155], ["Ga", 0.6778, 0.8413, 0.6179], ["Ga", 0.5116, 0.0046, 0.6198], ["Ga", 0.6663, 0.3292, 0.615], ["Ga", 0.8385, 0.6634, 0.6201], ["Ga", 0.8419, 0.1724, 0.6174], ["N", 0.1694, 0.6674, 0.6022], ["N", 0.3422, 0.0021, 0.6029], ["N", 0.1696, 0.1706, 0.6002], ["N", 0.3415, 0.5041, 0.6022], ["N", 0.5081, 0.8367, 0.6032], ["N", 0.5035, 0.3359, 0.6004], ["N", 0.6768, 0.6724, 0.604], ["N", 0.8402, 0.0056, 0.6022], ["N", 0.6736, 0.1649, 0.6024], ["N", 0.8358, 0.4993, 0.6031], ["N", 0.0025, 0.8339, 0.6041], ["N", 0.0062, 0.3353, 0.6019], ["Ga", 0.1667, 0.6645, 0.5587], ["Ga", 0.3369, 0.0018, 0.5588], ["Ga", 0.1664, 0.1676, 0.5585], ["Ga", 0.3344, 0.5, 0.5594], ["Ga", 0.5019, 0.8345, 0.5603], ["Ga", 0.501, 0.3345, 0.5585], ["Ga", 0.6683, 0.668, 0.5604], ["Ga", 0.8335, 0.0011, 0.5597], ["Ga", 0.6677, 0.1658, 0.5598], ["Ga", 0.8335, 0.5001, 0.56], ["Ga", 0.9978, 0.8329, 0.5593], ["Ga", 0.0002, 0.3327, 0.5594], ["N", 0.0, 0.5, 0.5455], ["N", 0.1667, 0.8333, 0.5455], ["N", 0.0, 0.0, 0.5455], ["N", 0.1667, 0.3333, 0.5455], ["N", 0.3333, 0.6667, 0.5455], ["N", 0.3333, 0.1667, 0.5455], ["N", 0.5, 0.5, 0.5455], ["N", 0.6667, 0.8333, 0.5455], ["N", 0.5, 0.0, 0.5455], ["N", 0.6667, 0.3333, 0.5455], ["N", 0.8333, 0.6667, 0.5455], ["N", 0.8333, 0.1667, 0.5455], ["Ga", 0.0, 0.5, 0.5025], ["Ga", 0.1667, 0.8333, 0.5025], ["Ga", 0.0, 0.0, 0.5025], ["Ga", 0.1667, 0.3333, 0.5025], ["Ga", 0.3333, 0.6667, 0.5025], ["Ga", 0.3333, 0.1667, 0.5025], ["Ga", 0.5, 0.5, 0.5025], ["Ga", 0.6667, 0.8333, 0.5025], ["Ga", 0.5, 0.0, 0.5025], ["Ga", 0.6667, 0.3333, 0.5025], ["Ga", 0.8333, 0.6667, 0.5025], ["Ga", 0.8333, 0.1667, 0.5025], ["N", 0.1667, 0.6667, 0.4884], ["N", 0.3333, 1.0, 0.4884], ["N", 0.1667, 0.1667, 0.4884], ["N", 0.3333, 0.5, 0.4884], ["N", 0.5, 0.8333, 0.4884], ["N", 0.5, 0.3333, 0.4884], ["N", 0.6667, 0.6667, 0.4884], ["N", 0.8333, 1.0, 0.4884], ["N", 0.6667, 0.1667, 0.4884], ["N", 0.8333, 0.5, 0.4884], ["N", 0.0, 0.8333, 0.4884], ["N", 1.0, 0.3333, 0.4884], ["Ga", 0.1667, 0.6667, 0.4454], ["Ga", 0.3333, 1.0, 0.4454], ["Ga", 0.1667, 0.1667, 0.4454], ["Ga", 0.3333, 0.5, 0.4454], ["Ga", 0.5, 0.8333, 0.4454], ["Ga", 0.5, 0.3333, 0.4454], ["Ga", 0.6667, 0.6667, 0.4454], ["Ga", 0.8333, 1.0, 0.4454], ["Ga", 0.6667, 0.1667, 0.4454], ["Ga", 0.8333, 0.5, 0.4454], ["Ga", 0.0, 0.8333, 0.4454], ["Ga", 1.0, 0.3333, 0.4454], ["N", 0.0, 0.5, 0.4313], ["N", 0.1667, 0.8333, 0.4313], ["N", 0.0, 0.0, 0.4313], ["N", 0.1667, 0.3333, 0.4313], ["N", 0.3333, 0.6667, 0.4313], ["N", 0.3333, 0.1667, 0.4313], ["N", 0.5, 0.5, 0.4313], ["N", 0.6667, 0.8333, 0.4313], ["N", 0.5, 0.0, 0.4313], ["N", 0.6667, 0.3333, 0.4313], ["N", 0.8333, 0.6667, 0.4313], ["N", 0.8333, 0.1667, 0.4313], ["Ga", 0.0, 0.5, 0.3883], ["Ga", 0.1667, 0.8333, 0.3883], ["Ga", 0.0, 0.0, 0.3883], ["Ga", 0.1667, 0.3333, 0.3883], ["Ga", 0.3333, 0.6667, 0.3883], ["Ga", 0.3333, 0.1667, 0.3883], ["Ga", 0.5, 0.5, 0.3883], ["Ga", 0.6667, 0.8333, 0.3883], ["Ga", 0.5, 0.0, 0.3883], ["Ga", 0.6667, 0.3333, 0.3883], ["Ga", 0.8333, 0.6667, 0.3883], ["Ga", 0.8333, 0.1667, 0.3883], ["N", 0.1667, 0.6667, 0.3742], ["N", 0.3333, 1.0, 0.3742], ["N", 0.1667, 0.1667, 0.3742], ["N", 0.3333, 0.5, 0.3742], ["N", 0.5, 0.8333, 0.3742], ["N", 0.5, 0.3333, 0.3742], ["N", 0.6667, 0.6667, 0.3742], ["N", 0.8333, 1.0, 0.3742], ["N", 0.6667, 0.1667, 0.3742], ["N", 0.8333, 0.5, 0.3742], ["N", 0.0, 0.8333, 0.3742], ["N", 1.0, 0.3333, 0.3742], ["H", 0.3333, 1.0, 0.3518], ["H", 0.1667, 0.1667, 0.3518], ["H", 0.3333, 0.5, 0.3518], ["H", 0.5, 0.8333, 0.3518], ["H", 0.6667, 0.6667, 0.3518], ["H", 0.6667, 0.1667, 0.3518], ["H", 0.8333, 0.5, 0.3518], ["H", 0.0, 0.8333, 0.3518], ["H", 1.0, 0.3333, 0.3518], ["Ga", 0.9911, 0.4863, 0.9971], ["Ga", 0.1698, 0.8285, 0.0015], ["Ga", 0.0018, 0.0054, 0.0006], ["Ga", 0.169, 0.3333, 0.0002], ["Ga", 0.333, 0.6646, 0.002], ["Ga", 0.3312, 0.1626, 0.9994], ["Ga", 0.5003, 0.4961, 0.0012], ["Ga", 0.6677, 0.8269, 0.0014], ["Ga", 0.5009, 0.9969, 0.0008], ["Ga", 0.6667, 0.3327, 0.9989], ["Ga", 0.8439, 0.6656, 0.9999], ["Ga", 0.8244, 0.1584, 0.0017], ["N", 0.1599, 0.6549, 0.0139], ["N", 0.3345, 0.9988, 0.0141], ["N", 0.1708, 0.169, 0.0147], ["N", 0.3355, 0.4994, 0.0149], ["N", 0.5012, 0.8297, 0.0152], ["N", 0.4981, 0.3282, 0.0137], ["N", 0.6715, 0.6607, 0.0134], ["N", 0.832, 0.9952, 0.0153], ["N", 0.6621, 0.1668, 0.0146], ["N", 0.8326, 0.4962, 0.0142], ["N", 0.0046, 0.8367, 0.0136], ["N", 0.9973, 0.3254, 0.0135], ["Ga", 0.1649, 0.664, 0.0569], ["Ga", 0.3338, 0.0005, 0.0571], ["Ga", 0.1677, 0.1674, 0.0572], ["Ga", 0.3335, 0.4997, 0.0575], ["Ga", 0.5004, 0.8331, 0.0576], ["Ga", 0.4999, 0.3321, 0.0568], ["Ga", 0.6677, 0.6658, 0.0569], ["Ga", 0.8335, 0.9996, 0.0576], ["Ga", 0.666, 0.1672, 0.0572], ["Ga", 0.8335, 0.4992, 0.0568], ["Ga", 0.0005, 0.834, 0.0569], ["Ga", 0.9999, 0.333, 0.0566], ["N", 0.0, 0.5, 0.0711], ["N", 0.1667, 0.8333, 0.0711], ["N", 0.0, 0.0, 0.0711], ["N", 0.1667, 0.3333, 0.0711], ["N", 0.3333, 0.6667, 0.0711], ["N", 0.3333, 0.1667, 0.0711], ["N", 0.5, 0.5, 0.0711], ["N", 0.6667, 0.8333, 0.0711], ["N", 0.5, 0.0, 0.0711], ["N", 0.6667, 0.3333, 0.0711], ["N", 0.8333, 0.6667, 0.0711], ["N", 0.8333, 0.1667, 0.0711], ["Ga", 0.0, 0.5, 0.1142], ["Ga", 0.1667, 0.8333, 0.1142], ["Ga", 0.0, 0.0, 0.1142], ["Ga", 0.1667, 0.3333, 0.1142], ["Ga", 0.3333, 0.6667, 0.1142], ["Ga", 0.3333, 0.1667, 0.1142], ["Ga", 0.5, 0.5, 0.1142], ["Ga", 0.6667, 0.8333, 0.1142], ["Ga", 0.5, 0.0, 0.1142], ["Ga", 0.6667, 0.3333, 0.1142], ["Ga", 0.8333, 0.6667, 0.1142], ["Ga", 0.8333, 0.1667, 0.1142], ["N", 0.1667, 0.6667, 0.1282], ["N", 0.3333, 1.0, 0.1282], ["N", 0.1667, 0.1667, 0.1282], ["N", 0.3333, 0.5, 0.1282], ["N", 0.5, 0.8333, 0.1282], ["N", 0.5, 0.3333, 0.1282], ["N", 0.6667, 0.6667, 0.1282], ["N", 0.8333, 1.0, 0.1282], ["N", 0.6667, 0.1667, 0.1282], ["N", 0.8333, 0.5, 0.1282], ["N", 0.0, 0.8333, 0.1282], ["N", 1.0, 0.3333, 0.1282], ["Ga", 0.1667, 0.6667, 0.1712], ["Ga", 0.3333, 1.0, 0.1712], ["Ga", 0.1667, 0.1667, 0.1712], ["Ga", 0.3333, 0.5, 0.1712], ["Ga", 0.5, 0.8333, 0.1712], ["Ga", 0.5, 0.3333, 0.1712], ["Ga", 0.6667, 0.6667, 0.1712], ["Ga", 0.8333, 1.0, 0.1712], ["Ga", 0.6667, 0.1667, 0.1712], ["Ga", 0.8333, 0.5, 0.1712], ["Ga", 0.0, 0.8333, 0.1712], ["Ga", 1.0, 0.3333, 0.1712], ["N", 0.0, 0.5, 0.1853], ["N", 0.1667, 0.8333, 0.1853], ["N", 0.0, 0.0, 0.1853], ["N", 0.1667, 0.3333, 0.1853], ["N", 0.3333, 0.6667, 0.1853], ["N", 0.3333, 0.1667, 0.1853], ["N", 0.5, 0.5, 0.1853], ["N", 0.6667, 0.8333, 0.1853], ["N", 0.5, 0.0, 0.1853], ["N", 0.6667, 0.3333, 0.1853], ["N", 0.8333, 0.6667, 0.1853], ["N", 0.8333, 0.1667, 0.1853], ["Ga", 0.0, 0.5, 0.2283], ["Ga", 0.1667, 0.8333, 0.2283], ["Ga", 0.0, 0.0, 0.2283], ["Ga", 0.1667, 0.3333, 0.2283], ["Ga", 0.3333, 0.6667, 0.2283], ["Ga", 0.3333, 0.1667, 0.2283], ["Ga", 0.5, 0.5, 0.2283], ["Ga", 0.6667, 0.8333, 0.2283], ["Ga", 0.5, 0.0, 0.2283], ["Ga", 0.6667, 0.3333, 0.2283], ["Ga", 0.8333, 0.6667, 0.2283], ["Ga", 0.8333, 0.1667, 0.2283], ["N", 0.1667, 0.6667, 0.2424], ["N", 0.3333, 1.0, 0.2424], ["N", 0.1667, 0.1667, 0.2424], ["N", 0.3333, 0.5, 0.2424], ["N", 0.5, 0.8333, 0.2424], ["N", 0.5, 0.3333, 0.2424], ["N", 0.6667, 0.6667, 0.2424], ["N", 0.8333, 1.0, 0.2424], ["N", 0.6667, 0.1667, 0.2424], ["N", 0.8333, 0.5, 0.2424], ["N", 0.0, 0.8333, 0.2424], ["N", 1.0, 0.3333, 0.2424], ["H", 0.3333, 1.0, 0.2648], ["H", 0.1667, 0.1667, 0.2648], ["H", 0.3333, 0.5, 0.2648], ["H", 0.5, 0.8333, 0.2648], ["H", 0.6667, 0.6667, 0.2648], ["H", 0.6667, 0.1667, 0.2648], ["H", 0.8333, 0.5, 0.2648], ["H", 0.0, 0.8333, 0.2648], ["H", 1.0, 0.3333, 0.2648], ["O", 0.3573, 0.9716, 0.7428], ["Al", 0.1578, 0.0672, 0.9375], ["Al", 0.2556, 0.8048, 0.7605], ["O", 0.4447, 0.1535, 0.6999], ["O", 0.7059, 0.7883, 0.8845], ["O", 0.142, 0.8396, 0.7818], ["O", 0.7973, 0.9718, 0.7077], ["O", 0.2962, 0.0334, 0.8938], ["O", 0.0094, 0.4806, 0.6561], ["O", 0.5201, 0.5133, 0.8548], ["O", 0.2983, 0.1969, 0.7516], ["O", 0.0496, 0.8898, 0.9222], ["O", 0.8278, 0.3065, 0.7766], ["O", 0.2971, 0.5429, 0.8291], ["O", 0.8437, 0.3167, 0.8982], ["O", 0.8182, 0.0477, 0.8088], ["Al", 0.0091, 0.6537, 0.7796], ["O", 0.3307, 0.1706, 0.957], ["O", 0.106, 0.6594, 0.7422], ["Al", 0.2856, 0.0009, 0.7088], ["Dy", 0.9721, 0.2309, 0.9359], ["O", 0.5147, 0.9833, 0.6597], ["O", 0.0491, 0.204, 0.6976], ["Al", 0.0775, 0.7493, 0.9334], ["O", 0.1519, 0.1813, 0.9111], ["Al", 0.3593, 0.8168, 0.9428], ["Al", 0.1365, 0.1868, 0.7333], ["O", 0.4837, 0.7697, 0.701], ["O", 0.3923, 0.8497, 0.8652], ["O", 0.0849, 0.5405, 0.7914], ["O", 0.729, 0.8791, 0.6574], ["Al", 0.1096, 0.4829, 0.8255], ["O", 0.3464, 0.3245, 0.8024], ["Al", 0.6344, 0.4834, 0.881], ["O", 0.46, 0.5875, 0.7789], ["O", 0.2201, 0.3749, 0.7461], ["Al", 0.9753, 0.6566, 0.8515], ["Al", 0.3661, 0.4063, 0.7683], ["O", 0.9461, 0.0523, 0.8618], ["O", 0.2473, 0.841, 0.6894], ["Al", 0.6562, 0.8198, 0.693], ["O", 0.8349, 0.5661, 0.76], ["O", 0.8907, 0.6684, 0.9593], ["O", 0.2335, 0.7688, 0.9133], ["Al", 0.4755, 0.2958, 0.6712], ["O", 0.8157, 0.0079, 0.919], ["Al", 0.7259, 0.3887, 0.7706], ["O", 0.6255, 0.4029, 0.698], ["Al", 0.4136, 0.6837, 0.8016], ["O", 0.8996, 0.3631, 0.7073], ["Dy", 0.6723, 0.6529, 0.7562], ["O", 0.204, 0.8194, 0.9623], ["Al", 0.7521, 0.5859, 0.8213], ["O", 0.6775, 0.8225, 0.9609], ["O", 0.5278, 0.4902, 0.6563], ["O", 0.3923, 0.1563, 0.8428], ["O", 0.1565, 0.5006, 0.702], ["Al", 0.026, 0.3495, 0.6788], ["O", 0.6627, 0.0735, 0.7384], ["Al", 0.8278, 0.2166, 0.8079], ["O", 0.1006, 0.0664, 0.8178], ["O", 0.6663, 0.674, 0.7045], ["Al", 0.8194, 0.4953, 0.9398], ["O", 0.0062, 0.2947, 0.8219], ["Al", 0.4873, 0.335, 0.9432], ["Al", 0.4511, 0.1898, 0.8821], ["O", 0.1025, 0.3942, 0.9016], ["O", 0.9305, 0.4351, 0.9589], ["O", 0.5033, 0.9615, 0.9613], ["Al", 0.533, 0.0884, 0.7577], ["Dy", 0.8057, 0.7819, 0.9286], ["O", 0.6503, 0.3615, 0.9582], ["Al", 0.9865, 0.1234, 0.8262], ["O", 0.4678, 0.4724, 0.9602], ["O", 0.2369, 0.2976, 0.8596], ["O", 0.7181, 0.2264, 0.8333], ["O", 0.795, 0.5969, 0.8594], ["Al", 0.8934, 0.0513, 0.6754], ["O", 0.5977, 0.2668, 0.7456], ["Al", 0.5668, 0.2467, 0.8252], ["Dy", 0.0461, 0.6191, 0.6942], ["Al", 0.1832, 0.1816, 0.6756], ["O", 0.9296, 0.6344, 0.8143], ["O", 0.7119, 0.5495, 0.9162], ["O", 0.024, 0.0519, 0.9616], ["Dy", 0.041, 0.4067, 0.7488], ["O", 0.4637, 0.3276, 0.9047], ["Dy", 0.1461, 0.0563, 0.866], ["Al", 0.3399, 0.5125, 0.9462], ["O", 0.0262, 0.0436, 0.6551], ["Al", 0.6626, 0.9632, 0.9447], ["O", 0.6922, 0.0392, 0.8692], ["O", 0.5012, 0.1243, 0.7939], ["Al", 0.5309, 0.9654, 0.8868], ["O", 0.559, 0.1274, 0.8963], ["O", 0.6537, 0.4134, 0.8046], ["O", 0.6085, 0.2738, 0.6523], ["Al", 0.2336, 0.3518, 0.8954], ["O", 0.7123, 0.8703, 0.7641], ["O", 0.3164, 0.1793, 0.6521], ["Al", 0.3959, 0.827, 0.677], ["O", 0.8443, 0.6387, 0.6607], ["O", 0.5572, 0.7878, 0.8249], ["O", 0.8637, 0.1856, 0.6595], ["Al", 0.7937, 0.9717, 0.8816], ["Al", 0.795, 0.0284, 0.7443], ["O", 0.7448, 0.7212, 0.8036], ["O", 0.1816, 0.3471, 0.6564], ["Al", 0.6844, 0.5622, 0.6797], ["Al", 0.0029, 0.4697, 0.8934], ["O", 0.3507, 0.3211, 0.6969], ["Dy", 0.3539, 0.5243, 0.6906], ["O", 0.1577, 0.0536, 0.7069], ["O", 0.7825, 0.125, 0.9627], ["O", 0.1051, 0.8242, 0.8608], ["Al", 0.7097, 0.8612, 0.8033], ["O", 0.3737, 0.7854, 0.7804], ["O", 0.5192, 0.8584, 0.9163], ["O", 0.3346, 0.6726, 0.6556], ["O", 0.3456, 0.6638, 0.9603], ["O", 0.6212, 0.328, 0.8644], ["Al", 0.4647, 0.2949, 0.7266], ["Al", 0.2545, 0.8627, 0.8811], ["Dy", 0.6808, 0.2179, 0.6951], ["Dy", 0.4889, 0.6908, 0.8716], ["O", 0.9735, 0.148, 0.7525], ["O", 0.0433, 0.5379, 0.8564], ["O", 0.9701, 0.5908, 0.9125], ["O", 0.1808, 0.3694, 0.9598], ["Al", 0.7133, 0.2228, 0.8733], ["Al", 0.3605, 0.4113, 0.8347], ["O", 0.3694, 0.5198, 0.9077], ["Dy", 0.2732, 0.0793, 0.7937], ["O", 0.5104, 0.4489, 0.7453]]}, "structure_after_r2scan": {"lattice_angstrom": [[9.567, 5.524, 0.0], [-9.567, 5.524, 0.0], [0.0, 0.0, 45.502]], "sites_fractional": [["Ga", 0.9995, 0.4976, 0.6164], ["Ga", 0.1703, 0.8361, 0.6099], ["Ga", 0.0038, 0.0076, 0.6159], ["Ga", 0.1707, 0.3382, 0.6161], ["Ga", 0.3365, 0.6693, 0.6159], ["Ga", 0.332, 0.1698, 0.6132], ["Ga", 0.5052, 0.5029, 0.6157], ["Ga", 0.6746, 0.8412, 0.618], ["Ga", 0.5083, 0.004, 0.62], ["Ga", 0.6623, 0.329, 0.6158], ["Ga", 0.8353, 0.6626, 0.6207], ["Ga", 0.8383, 0.1726, 0.6174], ["N", 0.1668, 0.6673, 0.602], ["N", 0.3394, 0.0025, 0.603], ["N", 0.1663, 0.1704, 0.6004], ["N", 0.3386, 0.5041, 0.6023], ["N", 0.5054, 0.8368, 0.6032], ["N", 0.5005, 0.3362, 0.6006], ["N", 0.6746, 0.6724, 0.6042], ["N", 0.837, 0.0057, 0.6023], ["N", 0.6701, 0.1654, 0.6027], ["N", 0.8323, 0.4991, 0.6032], ["N", 0.9999, 0.8338, 0.6044], ["N", 0.0031, 0.335, 0.6018], ["Ga", 0.1665, 0.6648, 0.5588], ["Ga", 0.3367, 0.0019, 0.5591], ["Ga", 0.1661, 0.1677, 0.5587], ["Ga", 0.3341, 0.5, 0.5596], ["Ga", 0.5017, 0.8345, 0.5604], ["Ga", 0.5008, 0.3346, 0.5588], ["Ga", 0.6682, 0.6681, 0.5606], ["Ga", 0.8332, 0.0012, 0.5598], ["Ga", 0.6674, 0.166, 0.5601], ["Ga", 0.8329, 0.4999, 0.5603], ["Ga", 0.9975, 0.8329, 0.5597], ["Ga", 1.0, 0.3326, 0.5595], ["N", 0.0, 0.5, 0.5455], ["N", 0.1667, 0.8333, 0.5455], ["N", 0.0, 0.0, 0.5455], ["N", 0.1667, 0.3333, 0.5455], ["N", 0.3333, 0.6667, 0.5455], ["N", 0.3333, 0.1667, 0.5455], ["N", 0.5, 0.5, 0.5455], ["N", 0.6667, 0.8333, 0.5455], ["N", 0.5, 0.0, 0.5455], ["N", 0.6667, 0.3333, 0.5455], ["N", 0.8333, 0.6667, 0.5455], ["N", 0.8333, 0.1667, 0.5455], ["Ga", 0.0, 0.5, 0.5025], ["Ga", 0.1667, 0.8333, 0.5025], ["Ga", 0.0, 0.0, 0.5025], ["Ga", 0.1667, 0.3333, 0.5025], ["Ga", 0.3333, 0.6667, 0.5025], ["Ga", 0.3333, 0.1667, 0.5025], ["Ga", 0.5, 0.5, 0.5025], ["Ga", 0.6667, 0.8333, 0.5025], ["Ga", 0.5, 0.0, 0.5025], ["Ga", 0.6667, 0.3333, 0.5025], ["Ga", 0.8333, 0.6667, 0.5025], ["Ga", 0.8333, 0.1667, 0.5025], ["N", 0.1667, 0.6667, 0.4884], ["N", 0.3333, 1.0, 0.4884], ["N", 0.1667, 0.1667, 0.4884], ["N", 0.3333, 0.5, 0.4884], ["N", 0.5, 0.8333, 0.4884], ["N", 0.5, 0.3333, 0.4884], ["N", 0.6667, 0.6667, 0.4884], ["N", 0.8333, 1.0, 0.4884], ["N", 0.6667, 0.1667, 0.4884], ["N", 0.8333, 0.5, 0.4884], ["N", 0.0, 0.8333, 0.4884], ["N", 1.0, 0.3333, 0.4884], ["Ga", 0.1667, 0.6667, 0.4454], ["Ga", 0.3333, 1.0, 0.4454], ["Ga", 0.1667, 0.1667, 0.4454], ["Ga", 0.3333, 0.5, 0.4454], ["Ga", 0.5, 0.8333, 0.4454], ["Ga", 0.5, 0.3333, 0.4454], ["Ga", 0.6667, 0.6667, 0.4454], ["Ga", 0.8333, 1.0, 0.4454], ["Ga", 0.6667, 0.1667, 0.4454], ["Ga", 0.8333, 0.5, 0.4454], ["Ga", 0.0, 0.8333, 0.4454], ["Ga", 1.0, 0.3333, 0.4454], ["N", 0.0, 0.5, 0.4313], ["N", 0.1667, 0.8333, 0.4313], ["N", 0.0, 0.0, 0.4313], ["N", 0.1667, 0.3333, 0.4313], ["N", 0.3333, 0.6667, 0.4313], ["N", 0.3333, 0.1667, 0.4313], ["N", 0.5, 0.5, 0.4313], ["N", 0.6667, 0.8333, 0.4313], ["N", 0.5, 0.0, 0.4313], ["N", 0.6667, 0.3333, 0.4313], ["N", 0.8333, 0.6667, 0.4313], ["N", 0.8333, 0.1667, 0.4313], ["Ga", 0.0, 0.5, 0.3883], ["Ga", 0.1667, 0.8333, 0.3883], ["Ga", 0.0, 0.0, 0.3883], ["Ga", 0.1667, 0.3333, 0.3883], ["Ga", 0.3333, 0.6667, 0.3883], ["Ga", 0.3333, 0.1667, 0.3883], ["Ga", 0.5, 0.5, 0.3883], ["Ga", 0.6667, 0.8333, 0.3883], ["Ga", 0.5, 0.0, 0.3883], ["Ga", 0.6667, 0.3333, 0.3883], ["Ga", 0.8333, 0.6667, 0.3883], ["Ga", 0.8333, 0.1667, 0.3883], ["N", 0.1667, 0.6667, 0.3742], ["N", 0.3333, 1.0, 0.3742], ["N", 0.1667, 0.1667, 0.3742], ["N", 0.3333, 0.5, 0.3742], ["N", 0.5, 0.8333, 0.3742], ["N", 0.5, 0.3333, 0.3742], ["N", 0.6667, 0.6667, 0.3742], ["N", 0.8333, 1.0, 0.3742], ["N", 0.6667, 0.1667, 0.3742], ["N", 0.8333, 0.5, 0.3742], ["N", 0.0, 0.8333, 0.3742], ["N", 1.0, 0.3333, 0.3742], ["H", 0.3333, 1.0, 0.3518], ["H", 0.1667, 0.1667, 0.3518], ["H", 0.3333, 0.5, 0.3518], ["H", 0.5, 0.8333, 0.3518], ["H", 0.6667, 0.6667, 0.3518], ["H", 0.6667, 0.1667, 0.3518], ["H", 0.8333, 0.5, 0.3518], ["H", 0.0, 0.8333, 0.3518], ["H", 1.0, 0.3333, 0.3518], ["Ga", 0.9873, 0.4865, 0.997], ["Ga", 0.1664, 0.829, 0.0017], ["Ga", 0.9993, 0.0073, 0.0002], ["Ga", 0.1661, 0.3339, 1.0], ["Ga", 0.3304, 0.6657, 0.0019], ["Ga", 0.3283, 0.1633, 0.9991], ["Ga", 0.4971, 0.4967, 0.0009], ["Ga", 0.6652, 0.8278, 0.0011], ["Ga", 0.4983, 0.9976, 0.0007], ["Ga", 0.6637, 0.3337, 0.9987], ["Ga", 0.8405, 0.6665, 0.9997], ["Ga", 0.8218, 0.159, 0.0015], ["N", 0.1575, 0.6556, 0.0139], ["N", 0.3321, 0.9996, 0.014], ["N", 0.1691, 0.1701, 0.0147], ["N", 0.3331, 0.5005, 0.0148], ["N", 0.4991, 0.8306, 0.0152], ["N", 0.4954, 0.3291, 0.0136], ["N", 0.6685, 0.6613, 0.0132], ["N", 0.8294, 0.9956, 0.0153], ["N", 0.6596, 0.1678, 0.0145], ["N", 0.8296, 0.4971, 0.0142], ["N", 0.0017, 0.8377, 0.0134], ["N", 0.9947, 0.3261, 0.0135], ["Ga", 0.1645, 0.6639, 0.0568], ["Ga", 0.3337, 0.0008, 0.0569], ["Ga", 0.1676, 0.1676, 0.0571], ["Ga", 0.3331, 0.4998, 0.0573], ["Ga", 0.5002, 0.8332, 0.0575], ["Ga", 0.4995, 0.3322, 0.0566], ["Ga", 0.6674, 0.6659, 0.0567], ["Ga", 0.8333, 0.9997, 0.0574], ["Ga", 0.6656, 0.1674, 0.0571], ["Ga", 0.8331, 0.4993, 0.0567], ["Ga", 0.0001, 0.8342, 0.0567], ["Ga", 0.9996, 0.333, 0.0564], ["N", 0.0, 0.5, 0.0711], ["N", 0.1667, 0.8333, 0.0711], ["N", 0.0, 0.0, 0.0711], ["N", 0.1667, 0.3333, 0.0711], ["N", 0.3333, 0.6667, 0.0711], ["N", 0.3333, 0.1667, 0.0711], ["N", 0.5, 0.5, 0.0711], ["N", 0.6667, 0.8333, 0.0711], ["N", 0.5, 0.0, 0.0711], ["N", 0.6667, 0.3333, 0.0711], ["N", 0.8333, 0.6667, 0.0711], ["N", 0.8333, 0.1667, 0.0711], ["Ga", 0.0, 0.5, 0.1142], ["Ga", 0.1667, 0.8333, 0.1142], ["Ga", 0.0, 0.0, 0.1142], ["Ga", 0.1667, 0.3333, 0.1142], ["Ga", 0.3333, 0.6667, 0.1142], ["Ga", 0.3333, 0.1667, 0.1142], ["Ga", 0.5, 0.5, 0.1142], ["Ga", 0.6667, 0.8333, 0.1142], ["Ga", 0.5, 0.0, 0.1142], ["Ga", 0.6667, 0.3333, 0.1142], ["Ga", 0.8333, 0.6667, 0.1142], ["Ga", 0.8333, 0.1667, 0.1142], ["N", 0.1667, 0.6667, 0.1282], ["N", 0.3333, 1.0, 0.1282], ["N", 0.1667, 0.1667, 0.1282], ["N", 0.3333, 0.5, 0.1282], ["N", 0.5, 0.8333, 0.1282], ["N", 0.5, 0.3333, 0.1282], ["N", 0.6667, 0.6667, 0.1282], ["N", 0.8333, 1.0, 0.1282], ["N", 0.6667, 0.1667, 0.1282], ["N", 0.8333, 0.5, 0.1282], ["N", 0.0, 0.8333, 0.1282], ["N", 1.0, 0.3333, 0.1282], ["Ga", 0.1667, 0.6667, 0.1712], ["Ga", 0.3333, 1.0, 0.1712], ["Ga", 0.1667, 0.1667, 0.1712], ["Ga", 0.3333, 0.5, 0.1712], ["Ga", 0.5, 0.8333, 0.1712], ["Ga", 0.5, 0.3333, 0.1712], ["Ga", 0.6667, 0.6667, 0.1712], ["Ga", 0.8333, 1.0, 0.1712], ["Ga", 0.6667, 0.1667, 0.1712], ["Ga", 0.8333, 0.5, 0.1712], ["Ga", 0.0, 0.8333, 0.1712], ["Ga", 1.0, 0.3333, 0.1712], ["N", 0.0, 0.5, 0.1853], ["N", 0.1667, 0.8333, 0.1853], ["N", 0.0, 0.0, 0.1853], ["N", 0.1667, 0.3333, 0.1853], ["N", 0.3333, 0.6667, 0.1853], ["N", 0.3333, 0.1667, 0.1853], ["N", 0.5, 0.5, 0.1853], ["N", 0.6667, 0.8333, 0.1853], ["N", 0.5, 0.0, 0.1853], ["N", 0.6667, 0.3333, 0.1853], ["N", 0.8333, 0.6667, 0.1853], ["N", 0.8333, 0.1667, 0.1853], ["Ga", 0.0, 0.5, 0.2283], ["Ga", 0.1667, 0.8333, 0.2283], ["Ga", 0.0, 0.0, 0.2283], ["Ga", 0.1667, 0.3333, 0.2283], ["Ga", 0.3333, 0.6667, 0.2283], ["Ga", 0.3333, 0.1667, 0.2283], ["Ga", 0.5, 0.5, 0.2283], ["Ga", 0.6667, 0.8333, 0.2283], ["Ga", 0.5, 0.0, 0.2283], ["Ga", 0.6667, 0.3333, 0.2283], ["Ga", 0.8333, 0.6667, 0.2283], ["Ga", 0.8333, 0.1667, 0.2283], ["N", 0.1667, 0.6667, 0.2424], ["N", 0.3333, 1.0, 0.2424], ["N", 0.1667, 0.1667, 0.2424], ["N", 0.3333, 0.5, 0.2424], ["N", 0.5, 0.8333, 0.2424], ["N", 0.5, 0.3333, 0.2424], ["N", 0.6667, 0.6667, 0.2424], ["N", 0.8333, 1.0, 0.2424], ["N", 0.6667, 0.1667, 0.2424], ["N", 0.8333, 0.5, 0.2424], ["N", 0.0, 0.8333, 0.2424], ["N", 1.0, 0.3333, 0.2424], ["H", 0.3333, 1.0, 0.2648], ["H", 0.1667, 0.1667, 0.2648], ["H", 0.3333, 0.5, 0.2648], ["H", 0.5, 0.8333, 0.2648], ["H", 0.6667, 0.6667, 0.2648], ["H", 0.6667, 0.1667, 0.2648], ["H", 0.8333, 0.5, 0.2648], ["H", 0.0, 0.8333, 0.2648], ["H", 1.0, 0.3333, 0.2648], ["O", 0.3432, 0.9714, 0.742], ["Al", 0.1514, 0.0706, 0.937], ["Al", 0.2407, 0.8052, 0.7599], ["O", 0.4328, 0.1552, 0.6997], ["O", 0.6956, 0.7896, 0.8842], ["O", 0.127, 0.8396, 0.7811], ["O", 0.7868, 0.9748, 0.7077], ["O", 0.2832, 0.0346, 0.8939], ["O", 0.0008, 0.4818, 0.6558], ["O", 0.5073, 0.5148, 0.8547], ["O", 0.284, 0.1979, 0.7515], ["O", 0.0392, 0.8909, 0.9232], ["O", 0.8143, 0.308, 0.7763], ["O", 0.2837, 0.5457, 0.8287], ["O", 0.8304, 0.3195, 0.8973], ["O", 0.805, 0.0486, 0.8089], ["Al", 0.9944, 0.6536, 0.7793], ["O", 0.3248, 0.1725, 0.9566], ["O", 0.0915, 0.6594, 0.7416], ["Al", 0.2737, 0.0016, 0.7079], ["Dy", 0.9662, 0.2295, 0.9359], ["O", 0.5064, 0.9835, 0.66], ["O", 0.0395, 0.2074, 0.6978], ["Al", 0.0691, 0.7507, 0.9336], ["O", 0.1424, 0.1835, 0.9107], ["Al", 0.3513, 0.8167, 0.9425], ["Al", 0.1244, 0.1897, 0.7334], ["O", 0.4736, 0.7693, 0.7011], ["O", 0.3803, 0.851, 0.8652], ["O", 0.0705, 0.5407, 0.7908], ["O", 0.7214, 0.8797, 0.6576], ["Al", 0.0961, 0.4838, 0.8249], ["O", 0.3335, 0.3263, 0.8023], ["Al", 0.6206, 0.4816, 0.8809], ["O", 0.447, 0.5903, 0.7788], ["O", 0.209, 0.3783, 0.7459], ["Al", 0.9628, 0.6576, 0.8512], ["Al", 0.3541, 0.4087, 0.7683], ["O", 0.9357, 0.0555, 0.8617], ["O", 0.236, 0.841, 0.6885], ["Al", 0.6472, 0.8213, 0.6931], ["O", 0.82, 0.5668, 0.7599], ["O", 0.882, 0.6678, 0.9591], ["O", 0.2251, 0.7725, 0.9132], ["Al", 0.468, 0.3003, 0.6714], ["O", 0.8084, 0.0084, 0.9188], ["Al", 0.7114, 0.3886, 0.7701], ["O", 0.6148, 0.4051, 0.6985], ["Al", 0.4001, 0.6869, 0.8013], ["O", 0.8885, 0.3662, 0.7073], ["Dy", 0.6608, 0.6541, 0.7566], ["O", 0.1958, 0.8174, 0.9625], ["Al", 0.7386, 0.5852, 0.8211], ["O", 0.6723, 0.8225, 0.9606], ["O", 0.5217, 0.4933, 0.6565], ["O", 0.3761, 0.1542, 0.8426], ["O", 0.1445, 0.5026, 0.702], ["Al", 0.0151, 0.3509, 0.6788], ["O", 0.6488, 0.0726, 0.7384], ["Al", 0.8138, 0.2171, 0.8074], ["O", 0.0878, 0.0678, 0.8174], ["O", 0.661, 0.6781, 0.7051], ["Al", 0.8118, 0.4948, 0.9396], ["O", 0.992, 0.296, 0.8216], ["Al", 0.4811, 0.3368, 0.9426], ["Al", 0.4378, 0.1899, 0.8817], ["O", 0.0909, 0.3953, 0.9018], ["O", 0.9224, 0.4341, 0.959], ["O", 0.496, 0.9603, 0.9612], ["Al", 0.518, 0.0866, 0.7575], ["Dy", 0.7964, 0.7799, 0.9275], ["O", 0.6431, 0.3618, 0.9581], ["Al", 0.9741, 0.1254, 0.8259], ["O", 0.4613, 0.4734, 0.96], ["O", 0.2246, 0.3012, 0.8592], ["O", 0.7024, 0.2242, 0.8327], ["O", 0.782, 0.5947, 0.8592], ["Al", 0.8847, 0.0533, 0.6756], ["O", 0.5842, 0.2649, 0.7452], ["Al", 0.5514, 0.2456, 0.8247], ["Dy", 0.0315, 0.6188, 0.6939], ["Al", 0.1749, 0.1862, 0.6756], ["O", 0.9167, 0.6362, 0.8141], ["O", 0.7016, 0.5472, 0.916], ["O", 0.0222, 0.0616, 0.9617], ["Dy", 0.0284, 0.4087, 0.7484], ["O", 0.454, 0.3294, 0.9043], ["Dy", 0.1364, 0.06, 0.8651], ["Al", 0.3329, 0.5134, 0.9459], ["O", 0.0182, 0.047, 0.6552], ["Al", 0.6554, 0.9625, 0.9443], ["O", 0.6811, 0.0404, 0.8695], ["O", 0.4859, 0.1229, 0.7935], ["Al", 0.5193, 0.9661, 0.8867], ["O", 0.5459, 0.1278, 0.8958], ["O", 0.6403, 0.4129, 0.8044], ["O", 0.6012, 0.2762, 0.6529], ["Al", 0.2221, 0.3542, 0.8949], ["O", 0.7014, 0.8721, 0.7641], ["O", 0.3094, 0.1852, 0.6521], ["Al", 0.386, 0.8271, 0.677], ["O", 0.8383, 0.6389, 0.6616], ["O", 0.5438, 0.7895, 0.8246], ["O", 0.8563, 0.1875, 0.6594], ["Al", 0.7835, 0.9733, 0.8814], ["Al", 0.7829, 0.0299, 0.7443], ["O", 0.7305, 0.7211, 0.8038], ["O", 0.1737, 0.3498, 0.6566], ["Al", 0.677, 0.5651, 0.6803], ["Al", 0.9914, 0.4698, 0.893], ["O", 0.3414, 0.3245, 0.6971], ["Dy", 0.3412, 0.5256, 0.691], ["O", 0.1476, 0.0566, 0.7065], ["O", 0.7759, 0.1226, 0.9628], ["O", 0.0921, 0.8253, 0.8609], ["Al", 0.6967, 0.8621, 0.8032], ["O", 0.3596, 0.7883, 0.7801], ["O", 0.5106, 0.8586, 0.9159], ["O", 0.327, 0.6729, 0.6555], ["O", 0.3398, 0.6648, 0.9603], ["O", 0.6058, 0.3268, 0.8636], ["Al", 0.4509, 0.2951, 0.7268], ["Al", 0.2423, 0.8643, 0.8808], ["Dy", 0.6696, 0.2204, 0.6961], ["Dy", 0.4785, 0.6932, 0.8712], ["O", 0.9611, 0.1508, 0.7525], ["O", 0.0323, 0.5397, 0.856], ["O", 0.9628, 0.5916, 0.9129], ["O", 0.1749, 0.3706, 0.9598], ["Al", 0.6998, 0.2229, 0.8726], ["Al", 0.3483, 0.4148, 0.8343], ["O", 0.359, 0.5209, 0.9074], ["Dy", 0.2588, 0.0794, 0.7932], ["O", 0.4997, 0.4479, 0.7461]]}, "definitions": "The barrier for holes is the channel's valence edge less the insulator's, and that for electrons is the insulator's conduction edge less the channel's. By our own rule, the glass's valence edge passes over one filled level for every 20 anions, which in oxides usually puts it 0.2 to 0.7 eV under the highest, and with nitrogen can put it further. Its conduction edge passes over up to as many empty levels that are spread over fewer than ten atoms.", "run_times": ["r²SCAN and HSE06 on the channel's crystal in our DFT code (4 atoms): 11 s on 16 vCPUs (Intel Xeon).", "melt, quench and vibrations of the glass with PET-MAD, 6 runs (115 atoms): 1,027 to 2,901 s each on 4 vCPUs (AMD EPYC, Intel Xeon).", "r²SCAN relaxation of the glass in our DFT code, 6 runs (115 atoms): 144 to 357 s each on 16 vCPUs (AMD EPYC, Intel Xeon).", "levels of the glass in our DFT code, once with HSE06 and twice with dielectric-dependent PBE0, 6 runs (115 atoms): 161 to 325 s each on 16 vCPUs (AMD EPYC, Intel Xeon).", "melt and quench of the insulator on the channel with PET-MAD, 10 runs (302 atoms): 867 to 1,705 s each on 16 vCPUs (AMD EPYC, Intel Xeon).", "r²SCAN relaxation of the stack in our DFT code, 10 runs (392 atoms): 361 to 684 s each on 16 vCPUs (AMD EPYC, Intel Xeon)."]}